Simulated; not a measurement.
{"step": "Al(C2H5)2* + RuCl2(CO)3* → Al(C2H5)2Cl* + RuCl(CO)3*", "face": "RuAl(100)", "about": "Part of a network of reactions for the thermal atomic layer deposition of RuAl on itself. The slab was cut from the crystal at rev-vdW-DF2's lattice (a = 2.993 Å), and is 8.8 Å thick, with its lowest 57% of atoms held and Al outermost. In rev-vdW-DF2 it had the lowest surface energy of 8 endings of 5 low-index faces that aren't polar, each in its smallest cell, at chemical potentials midway between those of the film's equilibria with its two neighbouring solids. In rev-vdW-DF2's tests of this slab with Cl, CO and an adatom, a finer k-mesh than the energies' moved an energy of adsorption by up to 0.02 eV (0.9%), a wider cell (where the site was the same) by 0.02 eV (0.9%), and more held layers by 0.02 eV (1.2%), where the percentages are of those energies' mean size.", "method": "Plane-wave PAW DFT in our DFT code. rev-vdW-DF2 made the structures and vibrations, from starts that learned potentials proposed, and r²SCAN+rVV10, optB88-vdW and RPBE are single points on those structures. optB88-vdW is close kin to rev-vdW-DF2, so their agreement shows little, and RPBE has no dispersion, so it binds large fragments too weakly. A star marks what is adsorbed. Each fragment is alone in its cell on a clean face, where a film that grows is crowded and rough. Energies are electronic, with no zero-point energy unless they say so. The slab is Al72Ru54, with its lowest 72 atoms held, in a cell of 1.61 nm² by 27.5 Å, with a dipole correction. Its k-mesh is 2×2 shifted for structures and 3×3 for energies, which are extrapolated from a Gaussian smearing of 0.2 eV. Each energy had a search for lower electronic states. rev-vdW-DF2's also tested for a magnet, and the other methods have spin only where it found one. Wavenumbers are with the slab held still, so by the reduced mass the stretch of a bond to one of its atoms is too low, by up to about half where that atom is much the lighter. Reactants and products are each at their lowest found, and apart, from runs that aren't among those timed here. For a metal complex that any cycle doses, a whole silane, H2, O2, O3 and N2O, that is only among the forms in which it lands from the gas. Atoms count as bonded within 1.22 times the sum of their covalent radii plus 0.1 Å, and hollows of different stacking aren't told apart.", "search": "The learned potential PET-MAD began 18 scans and 40 guesses with the bonds half made, and refined the lowest, which it also tried at 24 other places. Another learned potential climbed from 32 copies of the lowest tops. DFT tried 3 of the lowest paths, and a lower one may exist. Moves between sites and conformers are taken to be faster than the step. One calculator jumped between all these structures, which is the likely cause of any warning on its trajectory's energy.", "known_errors": ["Against 15 barriers of small molecules on Ru, Rh, Ir and NiAl, derived from measurements (three are those of functionals that match molecular beams, one of them RPBE), the mean absolute error was 0.41 eV (46% of the mean size) in rev-vdW-DF2, 0.50 (55%) in r²SCAN+rVV10, 0.35 (39%) in optB88-vdW and 0.16 (18%) in RPBE. On average rev-vdW-DF2 put the 7 from the gas 0.56 eV (77%) too low, the 5 splittings on the surface 0.29 eV (31%) too low and the 3 recombinations 0.28 eV (22%) too high. In rev-vdW-DF2, 29 differences between them of over 0.2 eV (0.87 on average) were 58% off, and 86% had the right sign. So rev-vdW-DF2 missed our pass mark (0.2 eV and 25%, with differences under 50% off and 85% right in sign). RPBE met it. Trends between faces are barely tested. No measured case had a halogen, a precursor or a large ligand, or was on Mo or a silicide.", "In all 26 whole reactions that were checked against tabulated enthalpies (of metal halides, carbonyls and RuO₄), all four methods put the way from the gaseous precursor to the film too far uphill, by a mean 1.6 to 1.9 eV a molecule (47% to 57% of the mean size). Their spread doesn't show this error, and how it's shared among the steps is unknown.", "A random 162 steps were searched again on PET-MAD alone, about three times as hard and from another seed. In rev-vdW-DF2 its top was over 0.1 eV lower (about 14% of a typical barrier) in 24, and that much higher in 11. Only 10 of the lower ones were converged saddles that lead to the products, and those were at most 0.5 eV lower.", "As a test of the program alone, VASP made r²SCAN+rVV10 single points on the same structures for 1099 steps of smaller fragments without spin. Its barriers differed from our DFT code's by a mean 0.004 eV (0.6% of their mean size), and by at most 0.03."], "outcome": "On the lowest proposed path DFT found no saddle, and its start relaxed straight to the products. The top is no stationary point: DFT relaxed it with its reacting coordinates held where PET-MAD's path was highest, and with springs on any other bond within the adsorbate that was about to part.", "top_above_the_reactants_eV": {"r²SCAN+rVV10": 0.53, "optB88-vdW": 0.34, "RPBE": 0.98}, "reaction_energy_eV": {"rev-vdW-DF2": -1.32, "r²SCAN+rVV10": -1.38, "optB88-vdW": -1.2, "RPBE": -0.85, "range": "0.53 eV, 45% of their mean size (0.18 eV without RPBE)", "signs": "agree"}, "rates": {"about": "By transition-state theory, at kT/h over the highest in free energy of the top and the two sides, with no tunnelling, diffusion or count of equivalent paths. Where two fragments meet, a constant is per site, and is to be multiplied by both coverages. The adsorbate's atoms vibrate harmonically on a rigid slab, with imaginary modes and those under 50 cm⁻¹ raised to that, which understates the entropy of what is loosely bound.", "°C": [200, 300, 400], "forward": {"rev-vdW-DF2_zero_point_change_to_the_top_eV": -0.04, "rev-vdW-DF2_prefactor_over_the_top_at_300_°C_per_s": "7.7e+10", "log10_rate_constant_per_s": {"rev-vdW-DF2": [7.5, 8.0, 8.4], "r²SCAN+rVV10": [5.8, 6.6, 7.2], "optB88-vdW": [7.7, 8.2, 8.6], "RPBE": [0.9, 2.7, 3.9], "range": [6.8, 5.5, 4.7], "range_without_RPBE": [1.9, 1.6, 1.4]}}, "backward": {"rev-vdW-DF2_zero_point_change_to_the_top_eV": -0.02, "rev-vdW-DF2_prefactor_over_the_top_at_300_°C_per_s": "3.3e+12", "log10_rate_constant_per_s": {"rev-vdW-DF2": [-5.2, -2.1, 0.1], "r²SCAN+rVV10": [-7.6, -4.1, -1.6], "optB88-vdW": [-3.7, -0.9, 1.1], "RPBE": [-6.8, -3.4, -1.0], "range": [3.9, 3.2, 2.7], "range_without_RPBE": [3.9, 3.2, 2.7]}}}, "in_rev-vdW-DF2": {"apart": {"Al(C2H5)2*": "Al to 4 Al and 1 Ru; C to 1 Al", "RuCl2(CO)3*": "Ru to 1 Al; O to 1 Al; Cl to 1 Al (×2)", "Al(C2H5)2Cl*": "Al to 4 Al and 1 Ru; C to 1 Al; Cl to 1 Al", "RuCl(CO)3*": "Ru to 3 Al and 1 Ru; C to 4 Al and 1 Ru; O to 2 Al; Cl to 1 Al"}, "along_the_path": {"top": {"eV_against_the_top_on_the_structures_mesh": 0.0, "parting_Ru16–Cl23_Å": 3.97, "forming_Al1–Cl23_Å": 4.0, "bonded": "Al to 4 Al and 1 Ru; C to 1 Al (×2); Ru to 2 Al; C to 4 Al and 1 Ru; O to 2 Al; O to 1 Al; Cl to 1 Al (×2)"}, "after": {"eV_against_the_top_on_the_structures_mesh": -1.51, "parting_Ru16–Cl23_Å": 5.03, "forming_Al1–Cl23_Å": 2.33, "bonded": "Al to 4 Al and 1 Ru; C to 1 Al; Ru to 2 Al and 1 Ru; C to 4 Al and 1 Ru; O to 2 Al; Cl to 1 Al (×2)"}}, "at_the_top": {"bonds_to_the_slab_Å": {"Al1–Ru(s)": [2.49], "Al1–Al(s)": [2.61, 2.82, 2.87, 2.94], "C9–Al(s)": [2.39], "Ru16–Al(s)": [2.44, 3.05], "C19–Al(s)": [2.07, 2.28, 2.39, 2.51], "C19–Ru(s)": [2.35], "O20–Al(s)": [1.95, 2.02], "C21–Al(s)": [2.42], "O22–Al(s)": [2.05], "Cl23–Al(s)": [2.26], "Cl24–Al(s)": [2.28]}, "own_bonds_Å": {"Al1–C2": 1.99, "C2–C5": 1.54, "Al1–C9": 2.05, "C9–C12": 1.54, "Ru16–C17": 1.93, "C17–O18": 1.16, "Ru16–C19": 2.03, "C19–O20": 1.44, "Ru16–C21": 1.8, "C21–O22": 1.23, "Ru16–Cl24": 2.69}, "bader_charge_e": -3.84, "bader_charges_e": {"Al1": 2.0, "C2": -0.67, "C5": 0.03, "C9": -0.82, "C12": 0.03, "Ru16": 0.37, "C17": 0.87, "O18": -1.12, "C19": -0.71, "O20": -1.34, "C21": 0.49, "O22": -1.31, "Cl23": -0.83, "Cl24": -0.77}, "work_function_eV": {"clean": 3.39, "with_it": 4.43}, "d_band_centre_of_the_bonded_atoms_when_clean_eV": -1.23, "largest_move_of_a_slab_atom_Å": 0.48, "wavenumbers_cm-1": "16 33 39 51 60 65 67 77 89 98 119 129 136 148 157 165 169 181 202 210 227 232 238 242 256 286 323 328 342 377 391 406 447 477 487 504 506 566 586 596 600 851 882 891 930 952 970 979 1168 1188 1198 1219 1351 1367 1369 1376 1435 1447 1450 1456 1573 1943 2831 2847 2872 2925 2930 2939 2986 2997 2999 3024", "structure_Å": "Al1 0.00 0.00 1.72; C2 -1.36 -0.01 3.16; H3 -1.30 -0.97 3.70; H4 -2.38 -0.01 2.71; C5 -1.24 1.17 4.14; H6 -1.31 2.14 3.62; H7 -0.27 1.16 4.66; H8 -2.02 1.15 4.91; C9 1.85 0.27 2.57; H10 1.53 1.25 3.00; H11 2.83 0.57 2.15; C12 2.13 -0.74 3.69; H13 1.20 -1.10 4.17; H14 2.76 -0.30 4.48; H15 2.63 -1.63 3.30; Ru16 1.68 -7.68 2.18; C17 0.65 -7.74 3.81; O18 0.08 -8.07 4.77; C19 0.09 -8.15 1.01; O20 -0.95 -9.04 1.46; C21 2.86 -9.04 2.11; O22 3.70 -9.93 2.03; Cl23 1.34 -3.73 2.30; Cl24 3.94 -6.24 2.46; Ru(s) -0.14 0.06 -0.77; Al(s) -0.13 -2.25 0.03; Al(s) -0.22 -10.33 0.10; Al(s) 2.13 0.04 0.20; Al(s) -2.41 0.08 0.04; Al(s) -0.11 -6.29 0.14; Al(s) 2.05 -8.47 -0.10; Ru(s) -0.11 -8.37 -1.31; Al(s) -2.23 -8.47 0.10; Al(s) 4.06 -10.45 0.08; Al(s) 1.94 -4.15 0.17; Al(s) 4.07 -6.33 0.19"}}, "notes": ["Whatever has over nine atoms other than H is in a wider cell than the rest. Each energy is taken against its own cell's clean slab.", "Another path has a saddle in rev-vdW-DF2, at +0.29 eV from this top."], "run_times": ["a search for a fragment's poses with the learned potential PET-MAD (141 atoms): 855 s on 16 vCPUs (AMD EPYC).", "a search for a step's saddles with the learned potential PET-MAD (150 atoms): 3,472 s on 16 vCPUs (AMD EPYC).", "rev-vdW-DF2 search for a saddle and its ends in our DFT code, with the learned potential PET-MAD choosing the steps, 2 runs (150 atoms): 1,188 to 6,225 s each on 16 vCPUs (AMD EPYC, Intel Xeon).", "rev-vdW-DF2 relaxation of a slab in our DFT code (126 atoms): 84 s on 16 vCPUs (AMD EPYC).", "rev-vdW-DF2 single point on a slab in our DFT code, with a search for lower electronic states, 3 runs (126 to 150 atoms): 52 to 442 s each on 16 vCPUs (AMD EPYC).", "r²SCAN+rVV10 single point on a slab in our DFT code, with a search for lower electronic states, 2 runs (126 to 150 atoms): 325 to 396 s each on 16 vCPUs (AMD EPYC).", "optB88-vdW single point on a slab in our DFT code, with a search for lower electronic states, 2 runs (126 to 150 atoms): 91 to 108 s each on 16 vCPUs (AMD EPYC).", "RPBE single point on a slab in our DFT code, with a search for lower electronic states, 2 runs (126 to 150 atoms): 63 to 116 s each on 16 vCPUs (AMD EPYC).", "searches for saddles and their ends with a learned potential, and not DFT (150 atoms): 45 s on one shared H100.", "rev-vdW-DF2 force constants of an adsorbate by finite differences in our DFT code, 4 runs (150 atoms): 770 to 3,572 s each on 16 vCPUs (AMD EPYC, Intel Xeon)."]}